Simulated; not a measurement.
{"formula": "Si(NH3)2F4·2NH3", "space_group": "Cmce", "property": "band gap", "method": {"name": "HSE06, without phonons or spin–orbit coupling, but for the values that name the coupling", "program": "dft", "known_error": "In our tests on crystals of molecules or rare-gas atoms, HSE06's gap was 2 to 4.6 eV narrower than our G₀W₀'s and 3.8 narrower than one measured band gap, though 0.3 above one edge of absorption."}, "structure": {"cell": {"a": 6.957, "b": 8.023, "c": 12.805}, "sites": [["Si", "4a", 0, 0, 0], ["N", "8f", 0, 0.1062, 0.3049], ["N", "8f", 0, 0.1885, 0.0876], ["H", "8f", 0, 0.1536, 0.167], ["H", "8f", 0, 0.2168, 0.3435], ["H", "16g", 0.1171, 0.0423, 0.3304], ["H", "16g", 0.1177, 0.2379, 0.5757], ["F", "16g", 0.172, 0.087, 0.9238]], "relaxed_in": "r²SCAN+rVV10", "starting_structure": "a calculated one from the Materials Project"}, "values": {"band_gap_eV": 6.88, "gap_type": "direct", "valence_top_at": "Γ", "conduction_bottom_at": "Γ", "least_direct_gap_eV": 6.88, "band_gap_with_spin_orbit_eV": 6.88}, "ground_state": {"method": "r²SCAN+rVV10", "program": "dft", "energy_above_hull_meV_per_atom": 0, "band_gap_eV": 5.64, "magnetic_order": "none"}, "notes_on_the_results": {"notes": ["Spin–orbit coupling doesn't change the gap in r²SCAN on this structure, and so is taken not to change HSE06's."]}, "run_times": {"this_property": ["HSE06 single point with band energies (42 atoms, 16 k-points, bands at 5 k-points): 19 s on 16 vCPUs (Intel Xeon).", "r²SCAN single point (42 atoms, 30 k-points): 12 s on 4 vCPUs (Intel Xeon).", "r²SCAN single point (42 atoms, 147 k-points): 4 s on 16 vCPUs (AMD EPYC).", "r²SCAN single point with band energies, 2 runs (42 atoms, 30 k-points): 7 s (bands at 18 k-points) and 9 s (bands at 38 k-points) on 16 vCPUs (Intel Xeon).", "r²SCAN+SOC single point with band energies (42 atoms, 30 k-points, with a search for the band edges over many further k-points): 30 s on 16 vCPUs (Intel Xeon).", "Together these used 19 vCPU-minutes.", "Of these, the runs added for a study of the band edges with spin–orbit coupling (methods run: r²SCAN, r²SCAN+SOC) used 14 vCPU-minutes.", "A calculation may also rest on runs that weren't added for it."]}}